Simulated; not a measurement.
{"formula": "HfZrCo", "space_group": "Fmmm", "property": "Bader charges", "method": {"name": "r²SCAN, with Bader's analysis of the density", "program": "our DFT code", "known_error": "In our tests on over 100 crystals, our DFT code's and VASP's mean charges of an element differed by 0.01 e in the median, and by about 0.3 e at most, in perchlorates, where our DFT code's match a calculation with all the electrons."}, "notes": ["A Bader charge is not an oxidation state: in a salt it's usually smaller, and in an alloy it also counts how the atoms share the space.", "Our own script averages the atoms' charges, and gives any maximum of the density on a bond between two like atoms of a non-metal or metalloid to those atoms.", "Electrons between the atoms, as in an electride, count as an atom's unless the density has a maximum there.", "The values leave out spin–orbit coupling.", "The remaining notes are on the crystal's structure and ground state.", "r²SCAN puts the magnetic metals Cr, Fe and Co too low in energy beside many of their compounds, so one that has been made can seem unstable, most of all where that element is among its competing phases.", "r²SCAN can give a metal moments that are too large, or that the real one lacks, and can choose the wrong order."], "values": {"mean_charges_e": {"Hf": 0.84, "Zr": 0.97, "Co": -1.82}, "mean_basin_volumes_Å3": {"Hf": 18.2, "Zr": 17.2, "Co": 19.4}}, "structure": {"cell": {"a": 5.561, "b": 8.815, "c": 8.943}, "sites": [["Hf", "8i", 0, 0, 0.1758], ["Zr", "8h", 0, 0.3249, 0], ["Co", "8f", 0.25, 0.25, 0.25]], "relaxed_in": "r²SCAN", "starting_structure": "a calculated one from the Open Quantum Materials Database"}, "ground_state": {"method": "r²SCAN", "program": "our DFT code", "energy_above_hull_meV_per_atom": 87, "magnetic_order": "antiferromagnetic"}, "run_times": {"this_property": ["Our DFT code, r²SCAN single point with Bader charges (12 atoms, 384 k-points, spin-polarised): 54 s on 16 vCPUs (AMD EPYC)."]}}